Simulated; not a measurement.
{"formula": "Sc3Rh2IrSn3", "space_group": "P-62m", "property": "Mössbauer parameters", "of": {"nucleus": "119Sn"}, "method": {"name": "r²SCAN", "program": "dft", "known_error": "In our tests its isomer shifts missed 27 measured ones by 0.12 mm/s on average, and its splittings were typically a quarter off, and too large for tin(II)."}, "notes": ["The parameters are for atoms at rest. Velocities are for the γ ray of 23.87 keV. The splitting has the sign of eQVzz, for the excited level's tabulated quadrupole moment Q of −132 mb (Stone, IAEA, INDC(NDS)-0833, 2021).", "The isomer shift is against CaSnO₃ or SnO₂, from the density at the nucleus by a straight line that is fitted to the measured shifts of 27 sites. How well it ranks similar crystals hasn't been tested.", "Spin–orbit coupling is left out, which can move the gradients at and beside Ir and Sn. In our tests it moved some heavy elements' by next to nothing, and Bi's in Bi₂Se₃ by over half."], "structure": {"cell": {"a": 7.456, "c": 3.533}, "sites": [["Sc", "3f", 0.393, 0, 0], ["Rh", "2d", "1/3", "2/3", 0.5], ["Ir", "1a", 0, 0, 0], ["Sn", "3g", 0.7244, 0, 0.5]], "relaxed_in": "r²SCAN", "starting_structure": "a calculated one from the Open Quantum Materials Database"}, "values": {"sites": {"Sn": {"isomer_shift_mm_per_s": 1.6, "quadrupole_splitting_mm_per_s": -1.09, "Vzz_1e21_V_per_m2": 12.7, "asymmetry": 0.45, "Vzz_axis": "along c"}}}, "ground_state": {"method": "r²SCAN", "program": "dft", "energy_above_hull_meV_per_atom": 32, "magnetic_order": "none"}, "notes_on_the_results": {"notes": ["By Löwdin's projections, Sn's valence shell holds 1.38 s and 3.03 p electrons, of which the p orbital along the axis of Vzz holds 0.92 electrons, and the two across it 1.05 each on average. These counts move charge from anions to cations, so they compare only between sites with like neighbours, and to about 0.03 electron. In our tests an imbalance of under 0.2 electron followed the gradient poorly. In a few test crystals an s electron was worth about +3.6 mm/s of shift, and a p electron −0.4."]}, "run_times": {"this_property": ["r²SCAN single point with electric field gradients (9 atoms, 2,783 k-points): 32 s on 16 vCPUs (AMD EPYC).", "r²SCAN single point with electric field gradients (9 atoms, 1,458 k-points): 42 s on 4 vCPUs (AMD EPYC).", "r²SCAN single point (9 atoms, 686 k-points): 36 s on 4 vCPUs (AMD EPYC).", "Together these used 14 vCPU-minutes."]}}